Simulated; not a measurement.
{"formula": "Sc4GaC2As", "space_group": "P-6m2", "property": "relaxed structure and formation energy", "method": {"name": "r²SCAN", "program": "dft", "known_error": "On alloys and other crystals with few anions or none in our tests, it missed measured formation enthalpies by 0.05 eV per atom and volumes by 1.5% on average. Its competing phases and elements may have used any of our builds. Put on one zero, their energies agreed within 0.13 meV per atom in nine of ten, but about one magnetic run in fifty ended in another state."}, "notes": ["A learned potential took the relaxation's first steps, and DFT finished it. No distortion of lower symmetry was looked for, except any that an order of spins or orbitals brings, so the crystal may be unstable against one.", "The hull is built from a list of measured and predicted phases of these elements, in the same method. Most of those were relaxed by a learned potential and then loosely by DFT, which in a few left the potential's cell as it was.", "In our tests the cohesive energies of 22 transition metals missed by 0.4 eV per atom on average, and a compound carries its elements' errors in proportion.", "The states at the Fermi level are averaged over about 0.1 eV.", "A label such as Sc1 counts that element's sites, in the structure's order.", "Our list of phases has no other structure of this formula, so none was compared."], "values": {"formation_energy_eV_per_atom": -0.798, "energy_above_hull_meV_per_atom": 105, "cohesive_energy_eV_per_atom": 5.43, "band_gap_eV": 0.0, "states_at_fermi_level_per_eV_per_atom": 0.25, "unenhanced_sommerfeld_coefficient_mJ_per_K2_per_mol_of_atoms": 0.6, "density_g_per_cm3": 4.32, "volume_Å3_per_atom": 16.76, "magnetic_order": "none", "dimensions_of_bonding": 3, "is_polar": false, "nearest_neighbours_Å": {"Sc–C": 2.28, "Sc–As": 2.85, "Sc–Ga": 3.07}, "neighbours": {"Sc1": "3 C at 2.28 Å, 3 As at 2.85 Å and 9 Sc (3 at 3.13 and 6 at 3.34 Å) [ScC₃As₃ octahedron, angles 72 to 96°]", "Sc2": "3 C at 2.29 Å, 3 Ga at 3.07 Å and 9 Sc (3 at 3.13 and 6 at 3.34 Å)", "Ga": "6 Sc at 3.07 Å and 6 Ga at 3.34 Å [anticuboctahedron]", "C": "6 Sc (3 at 2.28 and 3 at 2.29 Å)", "As": "6 Sc at 2.85 Å"}, "lowest_mixture_of_other_formulas": [{"formula": "Sc3GaC", "space_group": "Pm-3m", "share_of_atoms": 0.357, "formation_energy_eV_per_atom": -0.786, "structure_is_from": "the Materials Project"}, {"formula": "Sc3C4", "space_group": "P4/mnc", "share_of_atoms": 0.312, "formation_energy_eV_per_atom": -0.554, "structure_is_from": "the Materials Project"}, {"formula": "ScAs", "space_group": "Fm-3m", "share_of_atoms": 0.25, "formation_energy_eV_per_atom": -1.593, "structure_is_from": "the Materials Project"}, {"formula": "ScGa2", "space_group": "Imma", "share_of_atoms": 0.08, "formation_energy_eV_per_atom": -0.624, "structure_is_from": "the Materials Project"}], "energy_above_that_mixture_meV_per_atom": 105}, "structure": {"cell": {"a": 3.337, "c": 13.903}, "sites": [["Sc", "2g", 0, 0, 0.3492], ["Sc", "2h", "1/3", "2/3", 0.1718], ["Ga", "1a", 0, 0, 0], ["C", "2i", "2/3", "1/3", 0.2614], ["As", "1d", "1/3", "2/3", 0.5]], "relaxed_in": "r²SCAN", "before_relaxation": {"source": "a calculated one from the Open Quantum Materials Database", "space_group": "P-6m2", "cell": {"a": 3.334, "c": 14.005}, "sites": [["Sc", "2g", 0, 0, 0.3478], ["Sc", "2h", "1/3", "2/3", 0.1711], ["Ga", "1a", 0, 0, 0], ["C", "2i", "2/3", "1/3", 0.2605], ["As", "1d", "1/3", "2/3", 0.5]]}}, "notes_on_the_results": {"notes": ["Through its 3 C and 3 As, Sc1 shares a face with 1 Sc, edges with 9 Sc, and corners with 9 Sc (Sc–C/As–Sc 140 to 179°). Through its 3 C, Sc2 shares edges with 3 Sc, and corners with 9 Sc (Sc–C–Sc 93 to 179°). That count leaves out Ga.", "The formation energy is relative to hcp Sc (ferromagnetic in r²SCAN, unlike the real metal; the moments lower that metal by about 40 meV per Sc atom), α-Ga, graphite and black As (not its usual form).", "No lower state came from starting with parallel or opposed spins."]}, "run_times": {"relaxation_and_ground_state": ["The learned potential PET-MAD, first guess at the structure, which DFT may not use (8 atoms): 14 s on 4 vCPUs (AMD EPYC).", "r²SCAN single point, 9 runs (8 atoms): from 9 s (363 k-points, light settings) to 30 s (363 k-points, spin-polarised, light settings) on 4 vCPUs, summing to 2.9 min.", "r²SCAN single point, 3 runs (16 atoms, spin-polarised, light settings): from 12 s (242 k-points) to 23 s (288 k-points) on 16 vCPUs (AMD EPYC), summing to 50 s.", "r²SCAN relaxation (8 atoms, 363 k-points, 6 steps): 20 s on 4 vCPUs (AMD EPYC).", "r²SCAN single point with band energies (8 atoms, 432 k-points, bands at 150 k-points): 56 s on 4 vCPUs (Intel Xeon).", "Together these used 31 vCPU-minutes."]}}